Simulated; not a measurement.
{"formula": "CdTa(BF4)F6", "space_group": "P2_1/c", "property": "refractive index and optical absorption", "method": {"name": "r²SCAN by independent particles, moved to HSE06's gap, without excitons, local fields, phonons or spin–orbit coupling", "program": "dft", "known_error": "In our tests on 54 crystals with direct gaps over 1.2 eV, it missed the refractive index measured below the gap by 3% on average, while Abbe numbers were about a quarter too high, and absorption near the edge was often only half the measured."}, "notes": ["The onsets share the error of HSE06's gap. We have no test on such crystals, and in our tests on other compounds of early transition metals HSE06 was usually wider than the measured gap, mostly an edge of absorption, by 0.4 to 1.0 eV.", "The remaining notes are on the crystal's structure and ground state.", "The gap of a halide in r²SCAN is typically 25 to 35% too narrow, by our tests."], "caution": "Some of these results are doubtful; see the notes after them.", "structure": {"cell": {"a": 8.256, "b": 9.415, "c": 8.826, "beta": 94.42}, "sites": [["Cd", "4e", 0.1764, 0.0242, 0.281], ["Ta", "4e", 0.3332, 0.0682, 0.7447], ["B", "4e", 0.0694, 0.7305, 0.5072], ["F", "4e", 0.0039, 0.182, 0.3892], ["F", "4e", 0.0508, 0.1554, 0.0793], ["F", "4e", 0.1006, 0.0621, 0.7504], ["F", "4e", 0.16, 0.6849, 0.9145], ["F", "4e", 0.1745, 0.6339, 0.5851], ["F", "4e", 0.2944, 0.0762, 0.5243], ["F", "4e", 0.3237, 0.2249, 0.244], ["F", "4e", 0.3365, 0.6289, 0.2405], ["F", "4e", 0.362, 0.0793, 0.9557], ["F", "4e", 0.4383, 0.5698, 0.78]], "relaxed_in": "r²SCAN", "starting_structure": "a calculated one from the Materials Project"}, "values": {"refractive_index_at_long_wavelengths": 1.48, "electronic_permittivity": 2.2, "refractive_index_at_589_nm": 1.49, "refractive_index_at_589_nm_by_polarisation": {"at 12° from a": 1.48, "at 16° from c": 1.49, "along b": 1.5}, "birefringence_at_long_wavelengths": 0.013, "birefringence_at_589_nm": 0.014, "abbe_number": 78, "onset_of_direct_absorption_at_1_per_μm_eV": 8.37, "onset_above_band_gap_eV": 0.06, "onset_of_direct_absorption_at_10_per_μm_eV": 8.56, "direct_absorption_at_589_nm_per_μm": 0, "efficiency_of_an_ideal_solar_cell_0.5_μm_thick_by_direct_absorption_percent": 0.0}, "ground_state": {"method": "r²SCAN", "program": "dft", "energy_above_hull_meV_per_atom": 0, "magnetic_order": "none"}, "notes_on_the_results": {"notes": ["Every transition is moved up by 1.57 eV, which makes the least direct gap 8.32 eV, as in HSE06. That is also its band gap.", "The transition across r²SCAN's least direct gap, at Γ, is forbidden or nearly so: its Kane energy 2|p|²/m is under 0.01 eV. The first transition at that point whose mean Kane energy is 1 eV or more lies 0.70 eV higher.", "The polarisations' onsets lie close together: their spread, from where one reaches 1 per μm to where all do, is 0.01 eV.", "Up to 15 eV, the mean ε₂, smoothed by 0.1 eV, has peaks of 4.6 at 9.3 eV and 2.2 at 14.1 eV.", "Spin–orbit coupling, which is left out, narrows the least direct gap by 0.08 eV, and may move the onsets by as much."]}, "run_times": {"this_property": ["HSE06 single point with band energies (52 atoms, 8 k-points, bands at 5 k-points): 36 s on 32 vCPUs (AMD EPYC).", "r²SCAN single point with independent-particle optics (52 atoms, 36 k-points, 401 bands, k·p interpolation between the k-points): 93 s on 16 vCPUs (AMD EPYC).", "r²SCAN single point with independent-particle optics (52 atoms, 36 k-points, 1 k-point for the optics, 132 empty bands): 40 s on 16 vCPUs (AMD EPYC).", "Together these used 55 vCPU-minutes."]}}